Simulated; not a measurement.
{"formula": "MgSe", "space_group": "P6_3mc", "property": "shifts of the vibrations at Γ with pressure", "method": {"name": "harmonic modes at Γ, from force constants by displacements in r²SCAN+rVV10, in cells with 2% less and more volume, with the shape and atoms relaxed", "program": "The DFT code, with our own scripts for the modes and their slopes", "known_error": "In our tests on 14 insulators without moments, half of 62 measured slopes, all under 10 cm⁻¹ per GPa, were met within 0.4, and nine in ten within 1.1."}, "notes": ["A Grüneisen parameter is −d ln ν/d ln V, and a slope is that times the frequency over the bulk modulus, both at zero pressure and 0 K.", "In our tests, two codes' Grüneisen parameters differed by up to 0.15 for lines above 170 cm⁻¹, and mostly by up to 0.4 for those from 90 to 150, and none under 90 was compared. For a line near 90 cm⁻¹ that pressure softens fast, they were −5.9 and −4.4.", "Polar modes are taken at their transverse frequencies.", "The remaining notes are on the crystal's structure and ground state.", "A real form can lie above another if it is made at high pressure or temperature. DFT can also misrank two forms, as r²SCAN puts rutile above anatase, and hcp Co above bcc.", "The gap in r²SCAN+rVV10 is typically 20 to 30% too narrow, by our tests."], "structure": {"cell": {"a": 4.208, "c": 6.791}, "sites": [["Mg", "2b", "1/3", "2/3", 0], ["Se", "2b", "1/3", "2/3", 0.3787]], "relaxed_in": "r²SCAN+rVV10", "starting_structure": "a calculated one from the Materials Project"}, "values": {"highest_mode_slope_cm-1_per_GPa": 7.2, "highest_mode_gruneisen_parameter": 1.22, "least_gruneisen_parameter_of_modes_from_50_cm-1": -1.6, "modes": [{"frequency_cm-1": 58, "symmetry": "E2", "allowed_in": "Raman", "gruneisen_parameter": -1.6, "slope_cm-1_per_GPa": -1.8, "kinetic_energy_and_motion": "Se 77%, Mg 23%"}, {"frequency_cm-1": 169, "symmetry": "B1", "allowed_in": "neither Raman nor infrared", "gruneisen_parameter": 0.7, "slope_cm-1_per_GPa": 2.3, "kinetic_energy_and_motion": "Se 97%"}, {"frequency_cm-1": 268, "symmetry": "A1", "allowed_in": "Raman and infrared", "gruneisen_parameter": 1.53, "slope_cm-1_per_GPa": 8.0, "kinetic_energy_and_motion": "Mg 76%, Se 24%; stretches Mg–Se"}, {"frequency_cm-1": 274, "symmetry": "E2", "allowed_in": "Raman", "gruneisen_parameter": 1.72, "slope_cm-1_per_GPa": 9.3, "kinetic_energy_and_motion": "Mg 77%, Se 23%; stretches Mg–Se"}, {"frequency_cm-1": 279, "symmetry": "E1", "allowed_in": "Raman and infrared", "gruneisen_parameter": 1.53, "slope_cm-1_per_GPa": 8.4, "kinetic_energy_and_motion": "Mg 76%, Se 24%; stretches Mg–Se"}, {"frequency_cm-1": 299, "symmetry": "B1", "allowed_in": "neither Raman nor infrared", "gruneisen_parameter": 1.22, "slope_cm-1_per_GPa": 7.2, "kinetic_energy_and_motion": "Mg 97%; stretches Mg–Se"}], "bulk_modulus_GPa": 51, "percent_change_of_axes_for_1_percent_of_volume": {"a": 0.33, "c": 0.34}}, "measured": ["Measured on MgSe (Fm-3m): bulk modulus 62.8 GPa (powder, energy-dispersive X-ray diffraction under pressure)."], "ground_state": {"method": "r²SCAN+rVV10", "program": "dft", "energy_above_hull_meV_per_atom": 19, "magnetic_order": "none"}, "notes_on_the_results": {"notes": ["A separate calculation of its harmonic spectrum, by frozen waves, found no imaginary mode at its own wavevectors.", "The remaining notes are on the crystal's structure and ground state.", "The crystal lies 19 meV per atom above another structure of this formula, a measured one (COD 9008673) in space group Fm-3m."]}, "run_times": {"this_property": ["r²SCAN+rVV10 relaxation in a fixed cell, 5 runs (4 atoms, 486 k-points): from 19 s (2 steps) to 52 s (3 steps) on 4 vCPUs, summing to 2.6 min.", "r²SCAN+rVV10 finite-difference Γ-point phonons with their ground state, 3 runs (4 atoms, 144 k-points): 59 to 74 s each on 4 vCPUs (AMD EPYC), summing to 3.2 min.", "Together these used 23 vCPU-minutes."]}}